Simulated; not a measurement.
{"subject": "Diffusion of Ar along the coincidence interface of Mo(001) with TiN(001)", "series": ["Solutes and the host's own atoms diffusing along the coincidence interface of Mo(001) with TiN(001), in which the moving element changes", "Diffusion of Ar along interfaces of Mo (bcc), in which the liner or cap changes"], "method": "Plane-wave PAW r²SCAN, at a cutoff of 510 eV, with no spin–orbit coupling, zero-point energy, tunnelling or entropy. The periodic cell has 146 sites and one defect, 8.9 Å from its images. Its size is fixed, as are the atoms at its second interface, 15.0 Å away through the Mo and 8.6 Å on the other side. The perfect crystal's cell has 128 sites, and meshes that are about as dense. A learned potential proposed the defect's forms and the hops between them, some of several atoms at once, from 4.5 Å into the Mo, where heights are negative, to 1.0 Å beyond the interface. The guest wasn't tried on the sites of the TiN or inside that, where it may lie lower. An optimiser of ours then relaxed on r²SCAN's forces the forms that might be lowest, and the forms and saddles of the lowest routes, aiming at 0.03 eV/Å, on 5 k-points and with a Gaussian smearing of 0.25 eV. Those runs had no spin. For some lesser hop it found only a path that stays under the route's top, and no saddle. Hops in which atoms pass from site to site in a ring round the cell were left out. Each relaxed hop was traced from end to end, in steps that move no atom by more than about 1 Å, so a short one may have no points but its ends and its top. No frequencies were calculated. Each energy is a single point on 33 k-points, with a search for lower electronic states, extrapolated from a smearing of 0.15 eV. There the program solves a few k-points and interpolates to the rest, and the search's trials take a coarser mesh. The other methods are such single points on r²SCAN's deciding structures, on 33 k-points, scaled to their own volume of Mo: PBEsol (480 eV, lengths × 0.9932) and RPBE (480 eV, lengths × 1.008). Lengths, charges and moments are r²SCAN's. A route is a chain of hops that carries Ar on without end, at least partly along the named direction, and its migration barrier is its highest point over that defect's lowest form. A guest and its vacancy or extra atom travel together, within about half the cell's width, so routes on which they part are left out. Each activation energy counts from the lowest state in its own cell, so where the interface binds the mover it can have a higher one than the crystal and still carry more. An activation energy adds the cost of forming that defect from the lowest state of Ar in the same cell, with the host's atoms taken from or given to the perfect crystal.", "known_errors": "In random cases without a gap, a second search, twice as hard and on another potential, changed the easiest direction's value by 0.03 eV on average (2% of the mean value), and by over 0.1 eV in 4 of 32, and the other direction's by 0.02 eV on average (1% of the mean value), and by over 0.1 eV in 3 of 32. In tests, mostly of metals' grain boundaries, a new search in a cell of about twice the area changed the easiest direction's value by 0.15 eV on average (8% of the mean value), and by over 0.1 eV in 7 of 12, and the other direction's by 0.13 eV on average (6% of the mean value), and by over 0.1 eV in 3 of 11. One ordered boundary or interface at 0 K isn't a real one, which is more disordered and has many routes.", "lab_check": "This sort missed its lab check, of activation energies along wires' interfaces. Differences between liners or caps were off by 0.39 eV, or 128% of their measured size. Real liners and caps are often amorphous, and ours are crystals.", "clean_interface": {"method": "r²SCAN", "surface_cells_of_wire_and_partner": [8, 9], "angle_between_their_shortest_lattice_vectors_deg": 45.0, "wire_strain_percent": 0, "partner_principal_strains_percent": [-0.7, -0.7], "wire_thickness_A": 15.0, "partner_thickness_A": 8.7, "wire_atoms_in_a_full_layer": 8, "wire_atoms_added_at_the_interface": 2, "wires_outer_layers": [{"atoms": 10, "spacing_from_the_partners_first_layer_A": 2.23}], "pairs_across_the_interface": {"Mo-N": {"shortest_A": 2.03, "within_2.7_A": {"pairs_per_nm2": 11.3, "mean_A": 2.19}}, "Mo-Ti": {"shortest_A": 2.56, "within_3.77_A": {"pairs_per_nm2": 46.6, "mean_A": 3.04}}}, "work_of_separation_J_m2": 2.38, "parted_face": "The faces keep the interface's own arrangement or number of atoms, so they aren't both perfect.", "work_of_adhesion_against_a_perfect_face_J_m2": 2.26, "work_of_parting_one_layer_within_the_wire_J_m2": 4.89, "found_by": "learned potentials' searches over translations and the number of the wire's atoms, with the lowest forms relaxed in r²SCAN. The orientation and termination were chosen, and the interface was kept sharp."}, "in_the_perfect_crystal": [{"defect": "Ar on a site", "searched": {"PET-MAD": {"starts": 5, "forms": 1}, "r²SCAN": {"forms": 1}}, "forms": [{"form": "A", "Ar": {"neighbours_A": {"Mo": [2.77, 2.77, 2.77, 2.78, 2.78, 2.78, 2.78, 2.78, 3.2, 3.2, 3.2, 3.2, 3.2, 3.2]}, "next_atom_beyond_those_A": 4.46, "Voronoi_volume_A3": 16.5, "from_the_nearest_Mo_site_A": 0.0, "Bader_charge_e": -0.3}, "over_the_lowest_form_eV": {"r²SCAN": 0.0}}], "lowest_form_over_the_lowest_state_of_Ar_here_eV": {"r²SCAN": 0.0, "PBEsol": 0.0, "RPBE": 0.0}}, {"defect": "Ar in place of Mo, with one Mo vacancy", "searched": {"PET-MAD": {"starts": 25, "forms": 6, "paths": 12}, "r²SCAN": {"forms": 2, "paths": 1}}, "forms": [{"form": "A", "Ar": {"neighbours_A": {"Mo": [2.7, 2.7, 2.7, 2.7, 2.71, 2.71]}, "next_atom_beyond_those_A": 3.45, "Voronoi_volume_A3": 20.2, "from_the_nearest_Mo_site_A": 1.36, "Bader_charge_e": -0.22}, "emptiest_Mo_site_before_it_was_emptied": {"neighbours_A": {"Mo": [2.73, 2.73, 2.73, 2.73, 2.73, 2.73, 2.73, 2.73, 3.15, 3.15, 3.15, 3.15, 3.15, 3.15]}, "next_atom_beyond_those_A": 4.46, "Voronoi_volume_A3": 15.6}, "nearest_atom_to_that_site_now_A": 1.37, "Ar_to_that_A": 1.37, "over_the_lowest_form_eV": {"r²SCAN": 0.0}}, {"form": "B", "Ar": {"neighbours_A": {"Mo": [2.71, 2.72, 2.77, 2.78, 2.79, 2.79, 2.85, 2.85, 3.14, 3.15, 3.2, 3.2, 3.25, 3.26]}, "next_atom_beyond_those_A": 4.4, "Voronoi_volume_A3": 16.5, "from_the_nearest_Mo_site_A": 0.1, "Bader_charge_e": -0.29}, "emptiest_Mo_site_before_it_was_emptied": {"neighbours_A": {"Mo": [2.73, 2.73, 2.73, 2.73, 2.73, 2.73, 2.73, 2.73, 3.15, 3.15, 3.15, 3.15, 3.15, 3.15]}, "next_atom_beyond_those_A": 4.46, "Voronoi_volume_A3": 15.6}, "nearest_atom_to_that_site_now_A": 2.68, "Ar_to_that_A": 4.36, "over_the_lowest_form_eV": {"r²SCAN": 1.9}}], "lowest_form_over_the_lowest_state_of_Ar_here_eV": {"r²SCAN": 1.16, "PBEsol": 1.44, "RPBE": 1.12}, "main_hops": [{"hop": 1, "between_forms": ["A", "B"], "atoms_that_move_A": [["Mo", 2.7], ["Ar", 1.29]], "Ar_at_the_top": {"neighbours_A": {"Mo": [2.61, 2.62, 2.71, 2.75, 2.88, 2.93, 3.03, 3.04, 3.05, 3.05, 3.27]}, "next_atom_beyond_those_A": 3.46, "Voronoi_volume_A3": 17.3, "Bader_charge_e": -0.27}, "top_over_its_two_ends_eV": {"r²SCAN": [2.59, 0.7]}, "top_over_the_lowest_form_eV": {"r²SCAN": 2.59}}], "lowest_route_in_any_direction": {"hops_in_a_repeat": 4, "repeat_A": 3.15, "highest_hop": 1, "migration_barrier_eV": {"r²SCAN": 2.59, "PBEsol": 2.35, "RPBE": 2.33}}}, {"defect": "Ar as an interstitial, or on a site beside an interstitial Mo atom", "searched": {"PET-MAD": {"starts": 46, "forms": 4, "paths": 310}, "r²SCAN": {"forms": 1, "paths": 4, "further_tops_looked_at": 11}}, "forms": [{"form": "A", "Ar": {"neighbours_A": {"Mo": [2.21, 2.21, 2.21, 2.21]}, "next_atom_beyond_those_A": 2.91, "Voronoi_volume_A3": 13.0, "from_the_nearest_Mo_site_A": 1.76, "Bader_charge_e": -0.53}, "over_the_lowest_form_eV": {"r²SCAN": 0.0}}], "lowest_form_over_the_lowest_state_of_Ar_here_eV": {"r²SCAN": 4.27, "PBEsol": 4.33, "RPBE": 4.32}, "main_hops": [{"hop": 1, "between_forms": ["A", "A"], "atoms_that_move_A": [["Ar", 1.11]], "Ar_at_the_top": {"neighbours_A": {"Mo": [2.19, 2.19, 2.19, 2.46, 2.46]}, "next_atom_beyond_those_A": 2.98, "Voronoi_volume_A3": 13.1, "Bader_charge_e": -0.53}, "top_over_its_two_ends_eV": {"r²SCAN": [0.21, 0.21]}, "top_over_the_lowest_form_eV": {"r²SCAN": 0.21}}], "lowest_route_in_any_direction": {"hops_in_a_repeat": 4, "repeat_A": 3.15, "highest_hop": 1, "migration_barrier_eV": {"r²SCAN": 0.21, "PBEsol": 0.18, "RPBE": 0.2}}}], "at_the_interface": [{"defect": "Ar on a site", "searched": {"PET-MAD": {"starts": 29, "forms": 13}, "r²SCAN": {"forms": 1}}, "forms": [{"form": "A", "Ar": {"height_A": -1.04, "neighbours_A": {"Ti": [2.41]}, "next_atom_beyond_those_A": 2.91, "Voronoi_volume_A3": 19.4, "from_the_nearest_Mo_site_A": 0.83, "Bader_charge_e": -0.18}, "over_the_lowest_form_eV": {"r²SCAN": 0.0}}], "lowest_form_over_the_lowest_state_of_Ar_here_eV": {"r²SCAN": 0.0, "PBEsol": 0.0, "RPBE": 0.0}}, {"defect": "Ar in place of Mo, with one Mo vacancy", "searched": {"PET-MAD": {"starts": 197, "forms": 158, "paths": 316}, "r²SCAN": {"forms": 34, "paths": 13, "further_tops_looked_at": 23}}, "forms": [{"form": "A", "Ar": {"height_A": -1.06, "neighbours_A": {"Ti": [2.37]}, "next_atom_beyond_those_A": 2.94, "Voronoi_volume_A3": 18.6, "from_the_nearest_Mo_site_A": 0.77, "Bader_charge_e": -0.18}, "emptiest_Mo_site_before_it_was_emptied": {"height_A": -0.82, "neighbours_A": {"N": [2.04]}, "next_atom_beyond_those_A": 2.52, "Voronoi_volume_A3": 15.1}, "nearest_atom_to_that_site_now_A": 1.37, "Ar_to_that_A": 4.63, "host_atoms_well_off_their_sites": 1, "over_the_lowest_form_eV": {"r²SCAN": 0.0}}, {"form": "B", "Ar": {"height_A": -1.06, "neighbours_A": {"Ti": [2.37]}, "next_atom_beyond_those_A": 2.95, "Voronoi_volume_A3": 18.5, "from_the_nearest_Mo_site_A": 0.76, "Bader_charge_e": -0.18}, "emptiest_Mo_site_before_it_was_emptied": {"height_A": -0.82, "neighbours_A": {"N": [2.03]}, "next_atom_beyond_those_A": 2.51, "Voronoi_volume_A3": 15.1}, "nearest_atom_to_that_site_now_A": 1.4, "Ar_to_that_A": 4.6, "host_atoms_well_off_their_sites": 1, "over_the_lowest_form_eV": {"r²SCAN": 0.04}}, {"form": "C", "Ar": {"height_A": -1.14, "neighbours_A": {"Mo": [2.46, 2.94, 2.95], "N": [2.58, 3.08], "Ti": [2.83, 2.84]}, "next_atom_beyond_those_A": 3.4, "Voronoi_volume_A3": 20.6, "from_the_nearest_Mo_site_A": 0.91, "Bader_charge_e": -0.19}, "emptiest_Mo_site_before_it_was_emptied": {"height_A": -0.82, "neighbours_A": {"N": [2.04]}, "next_atom_beyond_those_A": 2.52, "Voronoi_volume_A3": 15.1}, "nearest_atom_to_that_site_now_A": 1.61, "Ar_to_that_A": 2.28, "host_atoms_well_off_their_sites": 1, "over_the_lowest_form_eV": {"r²SCAN": 1.14}}, {"form": "D", "Ar": {"height_A": -1.25, "neighbours_A": {"Mo": [2.59, 2.6, 2.87, 2.88], "N": [2.65], "Ti": [2.81]}, "next_atom_beyond_those_A": 3.33, "Voronoi_volume_A3": 21.5, "from_the_nearest_Mo_site_A": 0.98, "Bader_charge_e": -0.18}, "emptiest_Mo_site_before_it_was_emptied": {"height_A": -1.19, "neighbours_A": {"N": [2.32], "Mo": [2.6, 2.6, 2.67, 2.67, 2.86], "Ti": [2.77]}, "next_atom_beyond_those_A": 3.14, "Voronoi_volume_A3": 16.3}, "nearest_atom_to_that_site_now_A": 2.41, "Ar_to_that_A": 2.53, "over_the_lowest_form_eV": {"r²SCAN": 2.03}}], "lowest_form_over_the_lowest_state_of_Ar_here_eV": {"r²SCAN": 0.32, "PBEsol": 0.25, "RPBE": 0.27}, "main_hops": [{"hop": 1, "between_forms": ["C", "D"], "atoms_that_move_A": [["Mo", 2.65], ["Ar", 1.75], ["Mo", 1.66]], "Ar_at_the_top": {"height_A": -1.29, "neighbours_A": {"Mo": [2.53, 2.63], "N": [2.6]}, "next_atom_beyond_those_A": 3.0, "Voronoi_volume_A3": 20.4, "Bader_charge_e": -0.19}, "top_over_its_two_ends_eV": {"r²SCAN": [1.61, 0.72]}, "top_over_the_lowest_form_eV": {"r²SCAN": 2.75}}], "lowest_route_along_[010]": {"hops_in_a_repeat": 12, "repeat_A": {"[010]": 6.3, "[-100]": 6.3}, "highest_hop": 1, "migration_barrier_eV": {"r²SCAN": 2.75, "PBEsol": 2.64, "RPBE": 2.56}}, "lowest_route_along_[-100]": {"hops_in_a_repeat": 12, "repeat_A": {"[010]": 6.3, "[-100]": 6.3}, "highest_hop": 1, "migration_barrier_eV": {"r²SCAN": 2.75, "PBEsol": 2.64, "RPBE": 2.56}}}, {"defect": "Ar as an interstitial, or on a site beside an interstitial Mo atom", "searched": {"PET-MAD": {"starts": 239, "forms": 123, "paths": 494}, "r²SCAN": {"forms": 26, "paths": 13, "further_tops_looked_at": 36}}, "forms": [{"form": "A", "Ar": {"height_A": -1.03, "neighbours_A": {"Mo": [2.49, 2.67, 2.91, 2.99], "Ti": [2.56, 3.13], "N": [2.81, 2.84]}, "next_atom_beyond_those_A": 3.19, "Voronoi_volume_A3": 19.2, "from_the_nearest_Mo_site_A": 1.12, "Bader_charge_e": -0.2}, "Mo_atom_farthest_off_a_site": {"height_A": -0.74, "neighbours_A": {"N": [2.4, 2.42], "Ar": [2.49], "Ti": [2.49, 2.78], "Mo": [2.53, 2.61, 2.61, 2.99, 2.99]}, "next_atom_beyond_those_A": 3.71, "Voronoi_volume_A3": 14.3, "from_the_nearest_Mo_site_A": 2.0}, "Ar_to_that_A": 2.49, "host_atoms_well_off_their_sites": 2, "over_the_lowest_form_eV": {"r²SCAN": 0.0}}, {"form": "B", "Ar": {"height_A": -1.02, "neighbours_A": {"Mo": [2.48, 2.67, 2.94, 2.95], "Ti": [2.55, 3.11], "N": [2.82, 2.83]}, "next_atom_beyond_those_A": 3.22, "Voronoi_volume_A3": 19.1, "from_the_nearest_Mo_site_A": 1.13, "Bader_charge_e": -0.2}, "Mo_atom_farthest_off_a_site": {"height_A": -0.77, "neighbours_A": {"N": [2.41, 2.42], "Ar": [2.48], "Ti": [2.5, 2.78], "Mo": [2.52, 2.61, 2.61, 3.02, 3.02]}, "next_atom_beyond_those_A": 3.71, "Voronoi_volume_A3": 14.4, "from_the_nearest_Mo_site_A": 1.98}, "Ar_to_that_A": 2.48, "host_atoms_well_off_their_sites": 2, "over_the_lowest_form_eV": {"r²SCAN": 0.03}}, {"form": "C", "Ar": {"height_A": -1.04, "neighbours_A": {"Mo": [2.49, 2.67, 2.95, 2.96], "Ti": [2.56, 3.13], "N": [2.82, 2.82]}, "next_atom_beyond_those_A": 3.22, "Voronoi_volume_A3": 19.2, "from_the_nearest_Mo_site_A": 1.11, "Bader_charge_e": -0.2}, "Mo_atom_farthest_off_a_site": {"height_A": -0.74, "neighbours_A": {"N": [2.42, 2.42], "Ar": [2.49], "Ti": [2.49, 2.78], "Mo": [2.53, 2.61, 2.61, 2.98, 2.98]}, "next_atom_beyond_those_A": 3.71, "Voronoi_volume_A3": 14.3, "from_the_nearest_Mo_site_A": 2.0}, "Ar_to_that_A": 2.49, "host_atoms_well_off_their_sites": 3, "over_the_lowest_form_eV": {"r²SCAN": 0.06}}, {"form": "D", "Ar": {"height_A": -0.81, "neighbours_A": {"Mo": [2.37, 2.46, 2.5, 2.87], "N": [2.46, 2.75], "Ti": [2.52, 2.71]}, "next_atom_beyond_those_A": 3.13, "Voronoi_volume_A3": 15.1, "from_the_nearest_Mo_site_A": 1.68, "Bader_charge_e": -0.31}, "host_atoms_well_off_their_sites": 1, "over_the_lowest_form_eV": {"r²SCAN": 0.68}}, {"form": "E", "Ar": {"height_A": -1.06, "neighbours_A": {"N": [2.64, 2.98], "Mo": [2.64, 2.81, 2.87, 2.98, 3.14, 3.3], "Ti": [2.64, 3.06]}, "next_atom_beyond_those_A": 3.35, "Voronoi_volume_A3": 19.2, "from_the_nearest_Mo_site_A": 1.02, "Bader_charge_e": -0.2}, "Mo_atom_farthest_off_a_site": {"height_A": -1.82, "neighbours_A": {"Mo": [2.33, 2.44, 2.55, 2.62, 2.67, 2.9, 2.93, 2.95], "Ti": [2.95]}, "next_atom_beyond_those_A": 3.14, "Voronoi_volume_A3": 15.2, "from_the_nearest_Mo_site_A": 1.24}, "Ar_to_that_A": 3.14, "host_atoms_well_off_their_sites": 3, "over_the_lowest_form_eV": {"r²SCAN": 1.21}}, {"form": "F", "Ar": {"height_A": -1.03, "neighbours_A": {"Ti": [2.48], "Mo": [2.59, 2.59, 2.66, 2.79, 2.79], "N": [2.78, 2.78]}, "next_atom_beyond_those_A": 3.27, "Voronoi_volume_A3": 16.9, "from_the_nearest_Mo_site_A": 1.6, "Bader_charge_e": -0.23}, "host_atoms_well_off_their_sites": 2, "over_the_lowest_form_eV": {"r²SCAN": 1.77}}], "lowest_form_over_the_lowest_state_of_Ar_here_eV": {"r²SCAN": 2.09, "PBEsol": 2.14, "RPBE": 2.04}, "main_hops": [{"hop": 1, "between_forms": ["D", "F"], "atoms_that_move_A": [["Ar", 1.98], ["Mo", 1.14], ["Mo", 1.02], ["Mo", 0.94]], "Ar_at_the_top": {"height_A": -0.98, "neighbours_A": {"Ti": [2.42], "Mo": [2.56, 2.56, 2.58, 2.72, 2.73], "N": [2.86, 2.99, 3.03, 3.08]}, "next_atom_beyond_those_A": 3.24, "Voronoi_volume_A3": 16.3, "Bader_charge_e": -0.26}, "top_over_its_two_ends_eV": {"r²SCAN": [1.15, 0.07]}, "top_over_the_lowest_form_eV": {"r²SCAN": 1.84}}, {"hop": 2, "between_forms": ["F", "E"], "atoms_that_move_A": [["Mo", 1.44]], "Mo_at_the_top": {"height_A": -1.28, "neighbours_A": {"Mo": [2.36, 2.41, 2.48], "Ti": [2.65], "Ar": [2.7], "N": [2.75]}, "next_atom_beyond_those_A": 3.05, "Voronoi_volume_A3": 15.7, "Bader_charge_e": -0.06}, "top_over_its_two_ends_eV": {"r²SCAN": [0.28, 0.84]}, "top_over_the_lowest_form_eV": {"r²SCAN": 2.05}}], "lowest_route_along_[010]": {"hops_in_a_repeat": 10, "repeat_A": {"[010]": 6.3, "[-100]": 6.3}, "highest_hop": 2, "migration_barrier_eV": {"r²SCAN": 2.05, "PBEsol": 1.79, "RPBE": 1.97}}, "lowest_route_along_[-100]": {"hops_in_a_repeat": 10, "repeat_A": {"[010]": 6.3, "[-100]": 6.3}, "highest_hop": 2, "migration_barrier_eV": {"r²SCAN": 2.05, "PBEsol": 1.79, "RPBE": 1.97}}}], "result": {"in the perfect crystal": {"carried_in_r²SCAN_by": "Ar in place of Mo, with one Mo vacancy", "activation_energy_eV": {"r²SCAN": 3.76, "PBEsol": 3.79, "RPBE": 3.45}}, "along [010]": {"carried_in_r²SCAN_by": "Ar in place of Mo, with one Mo vacancy", "activation_energy_eV": {"r²SCAN": 3.07, "PBEsol": 2.9, "RPBE": 2.83}}, "along [-100]": {"carried_in_r²SCAN_by": "Ar in place of Mo, with one Mo vacancy", "activation_energy_eV": {"r²SCAN": 3.07, "PBEsol": 2.9, "RPBE": 2.83}}, "segregation_energy_eV_negative_if_bound": {"r²SCAN": -4.03, "PBEsol": -3.28, "RPBE": -3.69}, "easiest_top_over_the_lowest_state_in_the_perfect_crystal_eV": {"r²SCAN": -0.97, "PBEsol": -0.38, "RPBE": -0.86}, "easiest_direction_less_the_perfect_crystal_eV": {"r²SCAN": -0.69, "PBEsol": -0.9, "RPBE": -0.63}, "agreement": "The methods agree on the sign. In r²SCAN, PBEsol and RPBE the activation energy is lower along the interface. They span 0.27 eV, or 30% of the largest.", "with_the_segregation_energy_counted": {"about": "That difference plus the segregation energy is the change in the activation energy of the flux of Ar, while it's dilute and in equilibrium with the perfect crystal. A strongly bound one soon fills its sites, and then gains less.", "easiest_direction_less_the_perfect_crystal_eV": {"r²SCAN": -4.72, "PBEsol": -4.18, "RPBE": -4.32}, "agreement": "The methods agree on the sign. In r²SCAN, PBEsol and RPBE that flux has a lower activation energy along the interface. They span 0.54 eV, or 11% of the largest."}, "log10_rates": {"about": "The common logarithm of (kT/h) exp(−E/kT), per second, with that activation energy as E. The prefactor is assumed, and entropies and correlation are left out, so it may be off by a few powers of ten.", "at_100_C": {"easiest direction": {"r²SCAN": -28.6, "PBEsol": -26.3, "RPBE": -25.3, "spread": 3.3}, "perfect crystal": {"r²SCAN": -37.9, "PBEsol": -38.3, "RPBE": -33.7, "spread": 4.6}}, "at_400_C": {"easiest direction": {"r²SCAN": -9.8, "PBEsol": -8.6, "RPBE": -8.0, "spread": 1.8}, "perfect crystal": {"r²SCAN": -15.0, "PBEsol": -15.2, "RPBE": -12.7, "spread": 2.5}}}}, "structures": {"of": "Ar in place of Mo, with one Mo vacancy, at the interface, relaxed in r²SCAN", "cell_A": [[6.3013, 6.3013, 0.0], [-6.3013, 6.3013, 0.0], [-0.3913, -0.3913, 23.6406]], "interface_at_z_A": 11.82, "symbols": "Ti N Ti N Ti N Ti N Ti N Ti N Ti N Ti N Ti N Mo Mo Mo Mo Mo Mo Mo Mo Ti N Ti N Ti N Ti N Ti N Ti N Ti N Ti N Ti N Ti N Ti N Ti N Ti N Ti N Ti N Ti N Ti N Ti N Ti N Ti N Ti N Ti N Ti N Ti N Ti N Ti N Ti N Mo Mo Mo Mo Mo Mo Mo Mo Mo Mo Mo Mo Mo Mo Mo Mo Mo Mo Mo Mo Mo Mo Mo Mo Mo Mo Mo Mo Mo Mo Mo Mo Mo Mo Mo Mo Mo Mo Mo Mo Mo Mo Mo Mo Mo Mo Mo Mo Mo Mo Mo Mo Mo Mo Mo Mo Mo Mo Mo Mo Mo Mo Mo Mo Ar", "lowest_form_A": [[6.43, -4.07, 19.22], [6.33, -6.25, 19.46], [2.11, 0.07, 19.35], [2.19, -2.01, 19.34], [4.27, -2.09, 19.35], [4.25, -4.17, 19.46], [10.57, 0.07, 19.35], [10.54, -2.02, 19.36], [6.41, 4.2, 19.25], [6.34, 2.15, 19.35], [8.4, 2.21, 19.25], [8.48, 0.04, 19.36], [8.42, -2.08, 19.26], [2.19, 2.15, 19.35], [4.27, 2.18, 19.27], [4.27, 0.07, 19.15], [6.38, 0.07, 19.27], [6.35, -2.0, 19.35], [5.86, 5.15, 21.56], [5.78, -4.72, 21.58], [9.35, 1.66, 21.56], [2.71, -1.48, 21.5], [2.71, 1.81, 21.5], [9.28, -1.22, 21.51], [6.01, -1.49, 21.5], [6.02, 1.83, 21.51], [6.36, 2.16, 13.13], [6.37, 0.05, 12.82], [8.42, 0.09, 12.9], [8.48, -2.02, 12.88], [4.29, 4.22, 12.9], [4.25, 2.17, 12.82], [4.33, 0.14, 12.95], [4.26, -2.05, 13.0], [6.39, -2.08, 12.95], [6.35, -4.15, 12.86], [8.42, -4.11, 12.95], [2.14, 0.07, 13.0], [2.08, -2.12, 12.98], [8.45, 2.14, 12.88], [4.28, -4.18, 12.95], [10.54, 0.04, 12.9], [6.31, -6.22, 12.95], [6.34, 4.26, 12.88], [6.37, 0.04, 15.04], [6.36, -2.04, 15.04], [8.47, -2.03, 15.05], [2.16, 2.17, 15.04], [4.24, 2.17, 15.04], [4.26, 0.06, 15.02], [4.26, -2.04, 15.01], [4.26, -4.15, 15.06], [6.36, -4.14, 15.07], [0.05, 0.06, 15.06], [2.15, 0.06, 15.01], [2.15, -2.04, 15.06], [8.48, 2.15, 15.08], [8.46, 0.06, 15.04], [10.54, 0.04, 15.06], [10.56, -2.04, 15.04], [6.35, 4.28, 15.08], [6.36, 2.16, 15.11], [6.34, -2.03, 17.18], [6.36, -4.14, 17.16], [2.17, 2.14, 17.18], [2.14, 0.06, 17.2], [4.24, 0.05, 17.19], [4.26, -2.05, 17.2], [4.26, -4.16, 17.24], [10.56, 0.07, 17.22], [6.34, -6.24, 17.24], [6.36, 4.27, 17.19], [2.18, -2.02, 17.19], [8.46, 2.16, 17.19], [8.49, 0.06, 17.21], [8.46, -2.04, 17.17], [10.56, -2.0, 17.21], [4.25, 2.17, 17.18], [6.34, 2.15, 17.14], [6.36, 0.06, 17.18], [1.26, 0.19, 23.03], [7.54, -2.96, 23.01], [4.39, -2.94, 23.03], [4.39, 0.19, 22.95], [4.39, 3.32, 22.99], [10.68, 0.19, 23.19], [7.52, 0.2, 22.99], [7.53, 3.33, 23.01], [3.22, 2.16, 0.98], [9.49, -1.0, 0.99], [6.36, -0.98, 0.98], [6.35, 2.15, 0.99], [6.36, 5.3, 1.0], [6.37, -4.13, 1.01], [9.49, 2.17, 1.0], [3.21, -0.98, 0.99], [4.78, 3.73, 2.53], [11.08, 0.58, 2.61], [7.92, 0.58, 2.53], [7.93, 3.74, 2.55], [1.64, 0.58, 2.54], [7.93, -2.56, 2.55], [4.78, -2.56, 2.54], [4.78, 0.58, 2.52], [9.5, 2.16, 4.14], [3.21, -0.99, 4.17], [6.36, 5.31, 4.14], [6.36, -4.14, 4.15], [6.36, -0.98, 4.14], [6.36, 2.16, 4.16], [3.21, 2.16, 4.14], [9.5, -0.99, 4.16], [4.77, -2.56, 5.7], [4.78, 0.59, 5.72], [1.64, 0.58, 5.69], [7.93, -2.56, 5.73], [7.92, 0.59, 5.68], [7.93, 3.74, 5.72], [4.79, 3.73, 5.68], [11.08, 0.58, 5.74], [6.37, -0.97, 7.3], [6.36, 2.16, 7.31], [3.22, 2.18, 7.29], [9.5, -0.99, 7.35], [9.49, 2.15, 7.29], [3.2, -0.99, 7.37], [6.34, 5.3, 7.28], [6.36, -4.14, 7.26], [7.94, 0.57, 8.78], [8.01, 3.82, 8.92], [4.76, 3.74, 8.78], [11.08, 0.59, 8.94], [4.89, -2.67, 8.74], [4.7, 0.5, 8.93], [1.53, 0.7, 8.74], [7.93, -2.56, 8.96], [9.45, 2.01, 10.38], [2.29, -0.09, 11.01], [6.21, 5.26, 10.38], [6.36, -4.13, 10.57], [6.49, -0.89, 10.43], [3.29, 2.29, 10.42], [4.11, -1.91, 11.01], [9.49, -1.0, 10.63], [12.69, -4.1, 10.76]], "top_of_the_easiest_route_A": [[6.43, -4.07, 19.22], [6.33, -6.25, 19.46], [2.11, 0.07, 19.35], [2.19, -2.01, 19.34], [4.27, -2.09, 19.35], [4.25, -4.17, 19.46], [10.57, 0.07, 19.35], [10.54, -2.02, 19.36], [6.41, 4.2, 19.25], [6.34, 2.15, 19.35], [8.4, 2.21, 19.25], [8.48, 0.04, 19.36], [8.42, -2.08, 19.26], [2.19, 2.15, 19.35], [4.27, 2.18, 19.27], [4.27, 0.07, 19.15], [6.38, 0.07, 19.27], [6.35, -2.0, 19.35], [5.86, 5.15, 21.56], [5.78, -4.72, 21.58], [9.35, 1.66, 21.56], [2.71, -1.48, 21.5], [2.71, 1.81, 21.5], [9.28, -1.22, 21.51], [6.01, -1.49, 21.5], [6.02, 1.83, 21.51], [6.32, 2.21, 12.88], [6.34, 0.07, 12.96], [8.4, 0.13, 13.0], [8.46, -1.99, 12.84], [4.25, 4.34, 12.93], [4.23, 2.21, 12.92], [4.28, 0.1, 12.97], [4.22, -2.01, 12.91], [6.37, -2.05, 13.04], [6.33, -4.1, 13.08], [8.42, -4.06, 13.0], [2.12, 0.1, 12.97], [2.05, -2.1, 12.97], [8.43, 2.2, 13.02], [4.25, -4.04, 13.11], [10.51, 0.19, 12.98], [6.31, -6.13, 12.98], [6.3, 4.35, 12.88], [6.34, 0.1, 15.05], [6.34, -2.0, 15.08], [8.46, -2.0, 15.06], [2.15, 2.19, 15.06], [4.25, 2.2, 15.02], [4.24, 0.09, 15.04], [4.23, -2.0, 15.05], [4.23, -4.1, 15.13], [6.36, -4.11, 15.16], [0.03, 0.09, 15.07], [2.12, 0.09, 15.02], [2.13, -2.0, 15.06], [8.41, 2.2, 15.12], [8.44, 0.09, 15.08], [10.54, 0.1, 15.08], [10.54, -2.0, 15.05], [6.33, 4.3, 15.06], [6.33, 2.2, 15.04], [6.33, -2.0, 17.18], [6.35, -4.12, 17.22], [2.18, 2.16, 17.18], [2.14, 0.08, 17.2], [4.23, 0.06, 17.19], [4.25, -2.03, 17.21], [4.24, -4.14, 17.24], [10.56, 0.08, 17.23], [6.33, -6.23, 17.24], [6.35, 4.28, 17.18], [2.17, -2.0, 17.2], [8.45, 2.18, 17.21], [8.48, 0.07, 17.22], [8.45, -2.02, 17.18], [10.55, -1.99, 17.22], [4.25, 2.18, 17.18], [6.33, 2.17, 17.19], [6.36, 0.08, 17.18], [1.28, 0.17, 23.02], [7.55, -2.98, 22.98], [4.4, -2.96, 23.02], [4.4, 0.16, 22.94], [4.41, 3.3, 22.98], [10.7, 0.16, 23.17], [7.54, 0.17, 22.98], [7.55, 3.31, 23.0], [3.25, 2.1, 0.96], [9.52, -1.06, 0.97], [6.38, -1.03, 0.97], [6.38, 2.1, 0.97], [6.39, 5.24, 0.98], [6.4, -4.18, 0.99], [9.52, 2.12, 0.99], [3.24, -1.03, 0.97], [4.82, 3.65, 2.51], [11.12, 0.51, 2.57], [7.96, 0.51, 2.51], [7.97, 3.66, 2.53], [1.67, 0.51, 2.52], [7.97, -2.64, 2.5], [4.82, -2.63, 2.52], [4.82, 0.51, 2.5], [9.55, 2.06, 4.14], [3.26, -1.09, 4.13], [6.41, 5.21, 4.12], [6.41, -4.23, 4.09], [6.4, -1.08, 4.13], [6.41, 2.06, 4.12], [3.26, 2.06, 4.11], [9.55, -1.09, 4.11], [4.84, -2.68, 5.66], [4.85, 0.46, 5.68], [1.7, 0.46, 5.65], [7.99, -2.68, 5.62], [8.0, 0.46, 5.67], [8.01, 3.62, 5.71], [4.85, 3.6, 5.66], [11.13, 0.45, 5.67], [6.43, -1.12, 7.28], [6.46, 2.02, 7.25], [3.3, 2.01, 7.25], [9.57, -1.16, 7.26], [9.59, 2.0, 7.29], [3.27, -1.13, 7.32], [6.44, 5.13, 7.27], [6.41, -4.31, 7.14], [8.07, 0.4, 8.79], [8.18, 3.75, 8.92], [4.87, 3.54, 8.75], [11.17, 0.24, 8.8], [4.91, -2.84, 8.7], [4.82, 0.4, 8.87], [1.51, 0.57, 8.69], [8.04, -2.79, 8.65], [9.98, 0.72, 10.92], [2.31, -0.15, 10.95], [6.1, 4.82, 10.67], [6.37, -0.18, 10.86], [6.75, 2.15, 10.15], [4.07, 2.1, 10.81], [9.22, -1.58, 10.6], [4.01, -1.77, 10.83], [6.6, -3.68, 10.53]]}, "run_times": ["search for forms and paths on the learned potential PET-MAD, 46 runs (127 to 147 atoms): 1 to 3,125 s each on 8 vCPUs (AMD EPYC 9755).", "search for forms and paths on the learned potential PET-MAD, 2 runs (145 to 147 atoms): 4,501 to 8,358 s each on 16 vCPUs (AMD EPYC 9755).", "force constants on the learned potential PET-MAD, from which DFT's optimiser starts, 26 runs (145 to 147 atoms): 44 to 453 s each on 8 vCPUs (AMD EPYC 9755).", "r²SCAN relaxations of forms, paths and saddles in the DFT code, 36 runs (145 to 147 atoms): 12 to 307 s each on one H100.", "r²SCAN single point, with a search for lower electronic states, in the DFT code, 20 runs (127 to 147 atoms): 34 to 65 s each on one H100.", "PBEsol stresses of the perfect crystal, for its lattice, in the DFT code (1 atoms): 5 s on 16 vCPUs (AMD EPYC).", "PBEsol single point, with a search for lower electronic states, in the DFT code, 12 runs (127 to 147 atoms): 25 to 37 s each on one H100.", "RPBE stresses of the perfect crystal, for its lattice, in the DFT code (1 atoms): 4 s on 16 vCPUs (AMD EPYC).", "RPBE single point, with a search for lower electronic states, in the DFT code, 12 runs (127 to 147 atoms): 18 to 40 s each on one H100.", "r²SCAN single point, with a search for lower electronic states, in the DFT code (146 atoms): 46 s on one H200.", "PBEsol single point, with a search for lower electronic states, in the DFT code (146 atoms): 37 s on one H200.", "RPBE single point, with a search for lower electronic states, in the DFT code (146 atoms): 33 s on one H200.", "r²SCAN relaxations of forms, paths and saddles in the DFT code, 17 runs (127 to 129 atoms): 315 to 2,429 s each on 8 vCPUs (AMD EPYC 9755).", "r²SCAN relaxations of forms, paths and saddles in the DFT code, in which at least one calculation stopped for want of memory: 421 s on 8 vCPUs (AMD EPYC 9755).", "r²SCAN relaxations of forms, paths and saddles in the DFT code (129 atoms): 2,048 s on 16 vCPUs (AMD EPYC 9755).", "r²SCAN single point, with a search for lower electronic states, in the DFT code (128 atoms): 387 s on 16 vCPUs (AMD EPYC).", "PBEsol single point, with a search for lower electronic states, in the DFT code (128 atoms): 217 s on 16 vCPUs (AMD EPYC).", "RPBE single point, with a search for lower electronic states, in the DFT code (128 atoms): 160 s on 16 vCPUs (AMD EPYC)."]}